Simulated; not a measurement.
{"formula": "Mn5SnO12", "space_group": "C2/m", "property": "band gap", "method": {"name": "HSE06, without phonons or spin–orbit coupling, but for the values that name the coupling", "program": "dft", "known_error": "In our tests on 44 magnetic insulators of 3d metals, HSE06 missed the measured gap, mostly an edge of absorption, by 0.7 eV on average, and was usually too wide."}, "notes": ["Whether the gap is direct is left open, since the calculated cell is nearly 3 copies of a smaller one, whose bands it folds together.", "Excitations within a partly filled d shell can absorb light far below this gap.", "That is with the moments along c, and is only an estimate, since a magnet's band edges may be other states in the two methods.", "The remaining notes are on the crystal's structure and ground state.", "r²SCAN+U+rVV10 can choose the wrong magnetic order, or give one to a crystal that really has none."], "values": {"band_gap_eV": 3.02, "gap_type": null, "least_direct_gap_eV": null, "band_gap_with_spin_orbit_eV": 3.02, "sizes_of_the_largest_moments_within_atomic_spheres_μB": {"Mn": 2.76}}, "structure": {"cell": {"a": 5.066, "b": 8.775, "c": 8.939, "beta": 100.89}, "sites": [["Mn", "2a", 0, 0, 0], ["Mn", "4g", 0, 0.3331, 0], ["Mn", "4h", 0, 0.1667, 0.5], ["Sn", "2d", 0, 0.5, 0.5], ["O", "4i", 0.1824, 0, 0.6121], ["O", "4i", 0.3687, 0, 0.1058], ["O", "8j", 0.1319, 0.1666, 0.8955], ["O", "8j", 0.2149, 0.3225, 0.6121]], "relaxed_in": "r²SCAN+U+rVV10 (U = 1.7 eV on Mn)", "starting_structure": "a calculated one from the Alexandria database"}, "ground_state": {"method": "r²SCAN+U+rVV10", "program": "dft", "energy_above_hull_meV_per_atom": 140, "band_gap_eV": 1.94, "band_gap_with_spin_orbit_eV": 1.94, "magnetic_order": "ferromagnetic"}, "notes_on_the_results": {"notes": ["Spin–orbit coupling doesn't change the gap in r²SCAN+U+rVV10 on this structure, and so is taken not to change HSE06's."]}, "run_times": {"this_property": ["HSE06 single point with band energies (18 atoms, 45 k-points, bands at 9 k-points, spin-polarised): 41 s on 16 vCPUs (AMD EPYC)."]}}